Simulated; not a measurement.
{"formula": "Fe3Ga2Si3", "space_group": "P-1", "property": "magnetic ground state among collinear orders", "method": {"name": "r²SCAN", "program": "dft", "known_error": "On insulators without a U in our tests, it told rightly whether a magnet has a net moment or is an antiferromagnet in 124 of 135, missed measured ordered moments by 0.4 μB on average, and gave an order to 9 of 22 that really have none. Its competing phases and elements may have used one too. Put on one zero, their energies agreed within 0.13 meV per atom in nine of ten, but about one magnetic run in fifty ended in another state."}, "notes": ["The moments are spins alone, and a site's is that within a sphere whose radius is about 0.4 of its atom's shortest bond.", "A label such as Fe1 counts that element's sites, in the structure's order.", "r²SCAN puts the magnetic metals Cr, Fe and Co too low in energy beside many of their compounds, so one that has been made can seem unstable, most of all where that element is among its competing phases.", "In an intermetallic compound, boride, carbide or silicide of a transition metal, the gap in r²SCAN can be too wide as well as too narrow."], "values": {"magnetic_order": "antiferromagnetic", "kind_of_order_is_decided_in_this_method": false, "net_moment_μB_per_formula_unit": 0.0, "site_moments_μB": {"Fe1": [0.43, -0.43], "Fe2": [0.2, -0.2], "Fe3": [0.07, -0.07]}}, "structure": {"cell": {"a": 4.574, "b": 6.339, "c": 7.454, "alpha": 102.58, "beta": 107, "gamma": 100.24}, "sites": [["Fe", "2i", 0.0404, 0.2886, 0.4173], ["Fe", "2i", 0.1332, 0.3156, 0.0557], ["Fe", "2i", 0.3655, 0.0311, 0.2342], ["Ga", "2i", 0.0324, 0.6299, 0.2678], ["Ga", "2i", 0.4271, 0.6765, 0.0721], ["Si", "2i", 0.1842, 0.9744, 0.891], ["Si", "2i", 0.2679, 0.026, 0.5227], ["Si", "2i", 0.4627, 0.5931, 0.6496]], "relaxed_in": "r²SCAN", "starting_structure": "a guess, made by putting other elements into another crystal's structure, and relaxing or resizing it with learned potentials"}, "ground_state": {"method": "r²SCAN", "program": "dft", "energy_above_hull_meV_per_atom": 68}, "notes_on_the_results": {"notes": ["The lowest orders that were compared lie within 1 meV per magnetic atom of each other, so in this method the crystal would order only below about 10 K, if at all, unless other pairs of spins couple more strongly.", "The magnetic order is undecided, since the lowest states are too close to rank with confidence. The values are for one of them. Spins are opposed in all of the Fe1–Fe1 pairs at 2.83 Å and in all at 4.10 Å. The spins form alternating (010) layers, 2.5 to 3.5 Å apart.", "This is the lowest state found from nine collinear starts. With the two compared states relaxed and with the full k-points, this state lies 0.7 meV per magnetic atom below the state without moments. The atoms that count as magnetic here are 1/3 of the Fe."]}}